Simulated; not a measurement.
{"reaction": "Ni(vtms)(CO)3 → Ni(CO)3 + SiMe3(vinyl)", "what": "Loss of vtms from tricarbonyl(vinyltrimethylsilane)nickel as a neutral molecule, in the gas", "ligands": {"vtms": "vinyltrimethylsilane", "CO": "carbonyl"}, "about": "Each species is calculated as one uncharged molecule in vacuum, in its lowest form found, whatever its form in a real solid, liquid or vapour. Molecules are chosen to fill series, and some have never been made.", "series": ["Loss of L from Ni(CO)3L as a neutral molecule, in the gas"], "method": {"program": "The DFT code, in Gaussian basis sets, with all electrons and scalar relativity (X2C).", "structures": "Shapes, conformers and spins were searched with the learned potential OrbMol-v2. The lowest few of each spin were then relaxed in PBE0-D3(BJ), which also gave the harmonic vibrations. That used x2c-TZVPPall on C and H, and the energies' basis on other atoms.", "energies": "Single points on those structures, each with a search for lower electronic states, in x2c-TZVPPall (quadruple zeta from K on) with added diffuse functions, and with no counterpoise correction. Open shells are unrestricted, and so is a singlet where that lowers it. Each species has the spin that is lowest in ωB97M-V, which is the main method. ωB97M(2) is a double hybrid.", "CCSD(T)": "On restricted Hartree–Fock orbitals, in x2c-TZVPPall, plus MP2's change on going to x2c-QZVPPall with added diffuse functions. Hf to Hg instead have cc-pwCVTZ-PP and cc-pwCVQZ-PP, with core potentials. The valence is correlated, with any shells just under it, and the rest is frozen. It isn't extrapolated to a complete basis.", "thermal_terms": "An ideal gas at 1 bar, of rigid rotors with PBE0-D3(BJ)'s unscaled harmonic vibrations. The entropy of modes under about 100 cm⁻¹ is damped by Grimme's formula. Only one conformer counts, so entropies and free energies of floppy molecules are rough. All the methods share these terms, and the spin–orbit shift.", "charges_and_bond_orders": "Intrinsic charges and spin populations come from the DFT code's own form of intrinsic atomic orbitals, and bond orders are Wiberg–Mayer indices in similar orbitals.", "spin_orbit_coupling": "Only degenerate radicals' first-order lowering is counted, from their PBE0 orbitals, or for a free atom from the DFT code's built-in PBE atom."}, "check_against_measurements": "On 25 measured binding enthalpies of neutral ligands (mostly CO on transition metals, and amines and ethers on group 13), ωB97M-V is off by a mean of 13 kJ/mol (12%), and misses the marks that were set beforehand. Its changes between like molecules are 52% off, and 23 of the 27 clear ones have the right sign. The other methods' mean errors are PBE0-D3(BJ) 14% (a miss), r²SCAN-D4 17% (a miss), ωB97M(2) 27% (a miss), CCSD(T) 9.9% on 18. CCSD(T)'s leaves out 2 cases with a free Cu atom or opposed spins, withheld by a rule made after this check showed that such values can be far off.", "check_of_the_search": "Of 139 random reactions that were searched again, with 2.5 times the effort and other random starts, 0 of 263 species and 2 of 32 saddles came out over 4 kJ/mol lower. The largest fall in a barrier was 41 kJ/mol (13%). The reaction enthalpies moved by a mean of 0.1 kJ/mol (0.04%). That leaves out 1 whose repeat hadn't ended.", "doubts": ["Some of these results are doubtful; see the notes after them."], "products_less_reactants": {"enthalpy_at_298_K_kJ_per_mol": {"ωB97M-V": 72.1, "PBE0-D3(BJ)": 77.9, "r²SCAN-D4": 96.0, "ωB97M(2)": 126.0, "CCSD(T)": 99.3}, "agreement": "The 5 values agree on its sign. They span 54 kJ/mol, or 75% of ωB97M-V's.", "its_parts_kJ_per_mol": {"ωB97M-V electronic energy": 78.8, "spin–orbit shift": 0.0, "PBE0-D3(BJ) zero-point energy": -7.4, "heating to 298 K": 0.7}, "PBE0-D3(BJ)_entropy_at_298_K_J_per_mol_K": 179, "ωB97M-V_Gibbs_energy_at_1_bar_kJ_per_mol": {"298 K": 19, "500 K": -20, "700 K": -58}, "D3(BJ)_dispersion's_part_of_PBE0's_value_kJ_per_mol": 23.7}, "the_broken_bond_in_PBE0-D3(BJ)": {"ligand": "vtms", "binds": "by 2 of its 2 possible donor atoms", "distances_Å": {"Ni–C": [2.129, 2.147]}, "sum_of_those_bonds'_orders": 0.48, "ligand's_intrinsic_charge_e": -0.13, "ligand's_Bader_charge_e": -0.01, "electronic_energy_to_part_the_unrelaxed_fragments_kJ_per_mol": 144, "their_relaxation_afterwards_kJ_per_mol": {"the rest": -40, "the ligand": -19}}, "ceilings_on_the_rate": {"method": "A rough ceiling, as no path was searched: the equilibrium constant, times the rate at which the two products would rejoin if every collision of hard spheres 5 Å across did so, and at most kT/h. A barrier to rejoining, a change of spin or the need to line up makes the real rate lower, perhaps by powers of ten. It's the forward rate alone, in the high-pressure limit, so a small molecule at a reactor's pressure can be far slower, and a surface far faster. The rates aren't checked against measurements, and an error of 10 kJ/mol changes one 8-fold at 300 °C. The methods share their entropies, whose error can be tenfold too, and isn't in the spread.", "200 °C": {"log10_of_the_rate_per_s": {"ωB97M-V": 11.3, "PBE0-D3(BJ)": 10.7, "r²SCAN-D4": 8.7, "ωB97M(2)": 5.4, "CCSD(T)": 8.3}, "spread_across_methods_in_powers_of_ten": 5.9, "in_ωB97M-V": {"set_by": "the products' parting", "ΔH_kJ_per_mol": 70, "log10_of_the_prefactor_of_exp(−ΔH/RT)_per_s": 19.0}}, "300 °C": {"log10_of_the_rate_per_s": {"ωB97M-V": 12.7, "PBE0-D3(BJ)": 12.2, "r²SCAN-D4": 10.5, "ωB97M(2)": 7.8, "CCSD(T)": 10.2}, "spread_across_methods_in_powers_of_ten": 4.9, "in_ωB97M-V": {"set_by": "the products' parting", "ΔH_kJ_per_mol": 69, "log10_of_the_prefactor_of_exp(−ΔH/RT)_per_s": 19.0}}, "400 °C": {"log10_of_the_rate_per_s": {"ωB97M-V": 13.1, "PBE0-D3(BJ)": 13.1, "r²SCAN-D4": 11.8, "ωB97M(2)": 9.5, "CCSD(T)": 11.6}, "spread_across_methods_in_powers_of_ten": 3.6, "at the cap that kT/h sets": ["ωB97M-V", "PBE0-D3(BJ)"]}}, "species": [{"species": "Ni(vtms)(CO)3", "name": "tricarbonyl(vinyltrimethylsilane)nickel", "formula": "C8H12NiO3Si", "spin": "singlet", "starts_relaxed": {"by the learned potential": 32, "by DFT, until clearly higher": 2}, "in_PBE0-D3(BJ)": {"bonds_to_the_centre": [{"ligand": "vtms", "count": 1, "binds": "by 2 of its 2 possible donor atoms", "distances_Å": {"Ni–C": [2.129, 2.147]}, "sum_of_those_bonds'_orders": 0.48, "ligand's_intrinsic_charge_e": -0.13}, {"ligand": "CO", "count": 2, "distances_Å": {"Ni–C": 1.781}, "bond_order": 0.65, "relaxed_force_constant_N_per_m": 250, "ligand's_intrinsic_charge_e": -0.18}, {"ligand": "CO", "count": 1, "distances_Å": {"Ni–C": 1.808}, "bond_order": 0.62, "relaxed_force_constant_N_per_m": 205, "ligand's_intrinsic_charge_e": -0.2}], "angles_degrees": {"C–Ni–C": [109, 110, 111], "C–Ni–vtms": [108, 109, 110]}, "centre's_charge_e": {"intrinsic": 0.7, "Bader": 0.48}, "dipole_moment_D": 2.01, "highest_filled_level_eV": -6.99, "orbital_gap_eV": 6.02, "zero_point_energy_kJ_per_mol": 471.8, "entropy_at_298_K_J_per_mol_K": 572, "strongest_harmonic_infrared_bands_[cm⁻¹,km/mol]": [[855, 135], [867, 182], [1273, 84], [2119, 1907], [2179, 363]], "atoms_Å": "Ni 0.000 0.000 0.000; C -0.518 1.511 -1.408; C -1.654 1.170 -0.710; Si -3.051 0.122 -1.402; C -3.561 -1.236 -0.220; C -2.554 -0.592 -3.059; C -4.502 1.287 -1.643; H -0.315 1.087 -2.384; H 0.053 2.398 -1.157; H -1.908 1.814 0.131; H -3.791 -0.833 0.769; H -4.458 -1.739 -0.590; H -2.778 -1.986 -0.103; H -3.390 -1.160 -3.474; H -2.308 0.198 -3.771; H -1.701 -1.269 -2.993; H -5.363 0.755 -2.055; H -4.811 1.733 -0.695; H -4.247 2.098 -2.328; C -0.775 -0.291 1.577; O -1.256 -0.479 2.588; C 0.131 -1.541 -0.936; O 0.272 -2.539 -1.459; C 1.628 0.682 0.264; O 2.670 1.098 0.440"}}, {"species": "Ni(CO)3", "name": "tricarbonylnickel", "formula": "C3NiO3", "spin": "singlet", "starts_relaxed": {"by the learned potential": 16, "by DFT, until clearly higher": 3}, "in_PBE0-D3(BJ)": {"bonds_to_the_centre": [{"ligand": "CO", "count": 3, "distances_Å": {"Ni–C": 1.783}, "bond_order": 0.69, "relaxed_force_constant_N_per_m": 247, "ligand's_intrinsic_charge_e": -0.16}], "angles_degrees": {"C–Ni–C": [120]}, "centre's_charge_e": {"intrinsic": 0.48, "Bader": 0.46}, "dipole_moment_D": 0.0, "highest_filled_level_eV": -7.44, "orbital_gap_eV": 4.66, "zero_point_energy_kJ_per_mol": 62.2, "entropy_at_298_K_J_per_mol_K": 357, "strongest_harmonic_infrared_bands_[cm⁻¹,km/mol]": [[485, 182], [516, 21], [2128, 2682]], "atoms_Å": "Ni 0.000 0.000 0.000; C 0.819 -1.039 -1.196; O 1.339 -1.700 -1.957; C 0.043 1.773 -0.182; O 0.070 2.902 -0.297; C -0.860 -0.735 1.378; O -1.407 -1.203 2.255"}}, {"species": "SiMe3(vinyl)", "name": "vinyltrimethylsilane", "formula": "C5H12Si", "smiles": "C=C[Si](C)(C)C", "spin": "singlet"}], "notes_on_the_results": {"doubts": ["ωB97M-V's reaction energy is 27 kJ/mol below CCSD(T)'s 106 (both electronic), so the main value is unsure."]}, "run_times": ["search over shapes, conformers and spins, with the learned potential OrbMol-v2, 3 runs (7 to 25 atoms): 28 to 255 s each on 4 vCPUs (AMD EPYC).", "PBE0-D3(BJ) relaxations and vibrations, in the DFT code (25 atoms): 464 s on 16 vCPUs (AMD EPYC).", "single points in four functionals, with PBE0's charges and bond orders, in the DFT code (25 atoms): 193 s on 16 vCPUs (AMD EPYC).", "PBE0-D3(BJ) relaxations and vibrations, in the DFT code (7 atoms): 258 s on 4 vCPUs (AMD EPYC).", "single points in four functionals, with PBE0's charges and bond orders, in the DFT code (7 atoms): 60 s on 4 vCPUs (AMD EPYC).", "PBE0-D3(BJ) relaxations and vibrations, in the DFT code (18 atoms): 46 s on 8 vCPUs (AMD EPYC).", "single points in four functionals, with PBE0's charges and bond orders, in the DFT code (18 atoms): 44 s on 8 vCPUs (AMD EPYC).", "CCSD(T) in a triple-zeta basis, and MP2 in a quadruple-zeta one, in the DFT code (25 atoms): 67 s on one H100.", "CCSD(T) in a triple-zeta basis, and MP2 in a quadruple-zeta one, in the DFT code (7 atoms): 88 s on 8 vCPUs (AMD EPYC).", "CCSD(T) in a triple-zeta basis, and MP2 in a quadruple-zeta one, in the DFT code (18 atoms): 98 s on 16 vCPUs (AMD EPYC).", "PBE0-D3(BJ) single points of the two unrelaxed fragments, in the DFT code (7 atoms): 13 s on 8 vCPUs (AMD EPYC)."]}